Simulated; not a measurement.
{"formula": "Y2Nb2Ge2C", "space_group": "I4/mmm", "property": "Bader charges", "method": {"name": "r²SCAN, with Bader's analysis of the density", "program": "our DFT code", "known_error": "In our tests on over 100 crystals, our DFT code's and VASP's mean charges of an element differed by 0.01 e in the median, and by about 0.3 e at most, in perchlorates, where our DFT code's match a calculation with all the electrons."}, "notes": ["A Bader charge is not an oxidation state: in a salt it's usually smaller, and in an alloy it also counts how the atoms share the space.", "Our own script averages the atoms' charges, and gives any maximum of the density on a bond between two like atoms of a non-metal or metalloid to those atoms.", "Electrons between the atoms, as in an electride, count as an atom's unless the density has a maximum there."], "caution": "The crystal's structure or ground state is in some doubt; see the notes after the results.", "values": {"mean_charges_e": {"Y": 1.61, "Nb": 1.08, "Ge": -1.73, "C": -1.91}, "mean_basin_volumes_Å3": {"Y": 17.0, "Nb": 15.0, "Ge": 30.1, "C": 12.1}}, "structure": {"cell": {"a": 4.249, "c": 15.085}, "sites": [["Y", "4e", 0, 0, 0.1662], ["Nb", "4c", 0, 0.5, 0], ["Ge", "4e", 0, 0, 0.3715], ["C", "2a", 0, 0, 0]], "relaxed_in": "r²SCAN", "starting_structure": "a calculated one from the Alexandria database"}, "ground_state": {"method": "r²SCAN", "program": "our DFT code", "energy_above_hull_meV_per_atom": 109, "magnetic_order": "ferromagnetic", "kind_of_order_is_decided_in_this_method": false}, "notes_on_the_results": {"notes": ["The remaining notes are on the crystal's structure and ground state.", "The magnetic order is undecided, since a rougher run with opposed spins, which are slight within the atomic spheres, ended near or below parallel spins and wasn't followed up. DFT often gives a metal weak moments that the real one lacks, so this one's may not be real."]}, "run_times": {"this_property": ["Our DFT code, r²SCAN single point with Bader charges (7 atoms, 800 k-points, spin-polarised): 65 s on 4 vCPUs (Intel Xeon)."]}}